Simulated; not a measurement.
{"formula": "NaFeUN3", "space_group": "P2_1/m", "property": "magnetic ground state among collinear orders", "method": {"name": "r²SCAN", "program": "dft", "known_error": "On compounds of Ce, Yb and the actinides in our tests, it told rightly whether a magnet has a net moment or is an antiferromagnet in 29 of 41, and gave moments to 30 of 43 that have no magnetic order. Its competing phases and elements may have used any of our builds. Put on one zero, their energies agreed within 0.13 meV per atom in nine of ten, but about one magnetic run in fifty ended in another state."}, "notes": ["The moments are spins alone, and a site's is that within a sphere whose radius is about 0.4 of its atom's shortest bond.", "The values with spin–orbit coupling rest on a further run, with no atom moved and the spins started along c. All the others leave it out. A small change in an actinide's spin doesn't show that the coupling matters little.", "A partly filled 5f shell has several states in r²SCAN, and a calculation can end in one that is up to 0.1 eV per atom above the lowest, with another gap and another ranking of the magnetic orders. In our tests against measurement, r²SCAN bound U₂N₃ too strongly, by 0.12 to 0.15 eV per atom, though it had UN's formation energy right.", "The moments on uranium are the spins alone, without the orbital moment, which opposes the spin and is usually as large or larger. The real moments on uranium, and their order, may be quite different, or they may vanish.", "The fillings of the 5f orbitals in these states weren't compared, so some of the difference between them may not be a coupling of the spins.", "r²SCAN puts the filled 5f levels of uranium too high and the empty ones too low, so the real gap may be much wider than r²SCAN's.", "With spin–orbit coupling a gap in r²SCAN is usually too narrow, so it needn't be nearer the real one than the gap without."], "caution": "Some of these results are doubtful; see the notes after them.", "values": {"magnetic_order": "antiferromagnetic", "kind_of_order_is_decided_in_this_method": true, "net_moment_μB_per_formula_unit": 0.0, "site_moments_μB": {"Fe": [2.22, -2.22], "U": [0.98, -0.98]}, "with_spin_orbit": {"sizes_of_spin_moments_μB": {"Fe": 2.22, "U": 0.88}}, "without_it_on_the_same_k_points": {"sizes_of_spin_moments_μB": {"Fe": 2.22, "U": 0.98}}, "list_of_orders": [{"order": "the ground state's order (spins opposed in all of the Fe–Fe pairs at 2.57 Å, none of the Fe–U pairs at 3.08 Å, all of the U–U pairs at 3.51 Å, none of the Fe–Fe pairs at 3.53 Å, none of the U–U pairs at 3.53 Å, all of the Fe–U pairs at 4.19 Å and all at 5.69 Å)", "energy_meV_per_magnetic_atom": -77}, {"order": "spins opposed in all of the Fe–Fe pairs at 2.57 Å, none of the Fe–U pairs at 3.08 Å, none of the U–U pairs at 3.51 Å, none of the Fe–Fe pairs at 3.53 Å, none of the U–U pairs at 3.53 Å, all of the Fe–U pairs at 4.19 Å and none at 5.69 Å", "energy_meV_per_magnetic_atom": -74}, {"order": "spins opposed in all of the Fe–Fe pairs at 2.57 Å, all of the Fe–U pairs at 3.08 Å, all of the U–U pairs at 3.51 Å, none of the Fe–Fe pairs at 3.53 Å, none of the U–U pairs at 3.53 Å, none of the Fe–U pairs at 4.19 Å and none at 5.69 Å", "energy_meV_per_magnetic_atom": -54}, {"order": "parallel spins", "energy_meV_per_magnetic_atom": 0}, {"order": "Fe opposed to U (spins opposed in none of the Fe–Fe pairs at 2.57 Å, all of the Fe–U pairs at 3.08 Å, none of the U–U pairs at 3.51 Å, none of the Fe–Fe pairs at 3.53 Å, none of the U–U pairs at 3.53 Å, all of the Fe–U pairs at 4.19 Å and all at 5.69 Å) (0.6 μB on U)", "energy_meV_per_magnetic_atom": 7.3}]}, "structure": {"cell": {"a": 6.81, "b": 3.53, "c": 8.495, "beta": 102.21}, "sites": [["Na", "2e", 0.165, 0.25, 0.1508], ["Fe", "2e", 0.0381, 0.25, 0.6125], ["U", "2e", 0.6642, 0.25, 0.1518], ["N", "2e", 0.1285, 0.25, 0.8404], ["N", "2e", 0.5502, 0.25, 0.8848], ["N", "2e", 0.8737, 0.25, 0.4066]], "relaxed_in": "r²SCAN", "starting_structure": "a calculated one from the Alexandria database"}, "ground_state": {"method": "r²SCAN", "program": "dft", "energy_above_hull_meV_per_atom": 110}, "notes_on_the_results": {"notes": ["By their coarse meshes of k-points, the list's energies can be several meV off.", "Spins are opposed in all of the Fe–Fe pairs at 2.57 Å and in none of the Fe–U pairs at 3.08 Å. The spins form (001) layers 1.9 to 2.5 Å apart, two up and two down. The pairs that N bridges at over 140° are Fe–N–U at 4.19 Å (179°), all opposed.", "This is the lowest state found from 34 collinear starts. The list's distances and energies, per Fe or U atom, are from rougher runs with fewer k-points, on one structure close to the final one. With the two compared states relaxed and with the full k-points, this state lies 38 meV per Fe or U atom below parallel spins. The list leaves out further states, from −41 up. In the list, the states at 0 and +7.3 are metals."]}}